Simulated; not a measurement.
{"material": "amorphous Ni₆₈Si₂₄Zr₈", "family": "amorphous metals", "design": {"base": "Ni", "second": "Si", "second_percent": 24, "third": "Zr", "third_percent": 8, "fourth": null, "fourth_percent": 0}, "nominal_atomic_percent": {"Ni": 68.0, "Si": 24.0, "Zr": 8.0}, "method": "One cell of this glass, which learned potentials quenched from the melt and DFT then relaxed. One cell's values scatter about the glass's. So fast a quench leaves more disorder than a real glass has, and the composition may really crystallise or unmix. VASP then calculated the cells in r²SCAN at one k-point, without spin. A cell counts as relaxed if no force is over 0.15 eV/Å. For the moduli, our DFT code relaxed the atoms of this cell further, to a tolerance of 0.01 eV/Å, in r²SCAN at one k-point, at VASP's volume and with spin treated as in VASP. No atom moved by more than 0.08 Å. Our DFT code then relaxed the atoms again under each of six strains, at ±1%. A cell gives no moduli if an atom then moves by over 0.15 Å. One k-point is coarse for a metal, so a finer mesh could move the moduli either way. The moduli are Voigt's averages, an upper bound. Neighbours are counted within the mean of their solid-angle shells, and their means are over the atoms. The mean bond length averages each kind of bond's median. The formation energy is from the elements' crystals and molecules, whose runs had their own cutoff and k-meshes, with no correction.", "check_against_measurements": {"summary": "Against measurements on amorphous metals, this method's mean error, and its root-mean-square error in a change, were: density 3% high and 9% (31 cases); Young's modulus 9% low and 17% (58 cases, and 2 with no value). Over amorphous materials of all sorts, they were 1% high and 2% for 50 bond lengths, and 1% high and 13% for 53 coordination numbers. No formation energy or thermal conductivity was compared. Magnetisations were compared almost only for alloys rich in Fe, Co and Ni. The spins start parallel, so a dilute alloy can keep a moment here and really be no ferromagnet, as Co₄₅Y₅₅ did, with 0.12 T. Moduli for which DFT relaxed the atoms under strain, as here, weren't compared with measurements. In those that were, a learned potential proposed how the atoms shift, which relaxes them less fully, and so gives stiffer values. So this record's method is probably further below measured moduli, on average, than that comparison shows.", "properties": {"density": {"bar": "missed, with an error in a change of 9%, against a bar of 5.5% and 80% for predicting no change", "least_change_taken_as_resolved": "10%"}, "Young's modulus": {"bar": "unchecked", "least_change_taken_as_resolved": "22%"}}}, "atoms_in_the_cell": {"Ni": 68, "Si": 24, "Zr": 8}, "density_g_per_cm3": 7.654, "youngs_modulus_gpa": 128.313, "mean_coordination": 12.08, "mean_bond_length_angstrom": 2.538, "formation_energy_ev_per_atom": -0.429, "bulk_modulus_gpa": 197.147, "shear_modulus_gpa": 46.105, "failures": [], "structure_from_the_learned_potential": {"cubic_cell_side_angstrom": 10.561, "positions_angstrom": {"Ni": [[7.013, 7.731, 1.914], [6.994, 0.434, 7.495], [4.565, 8.663, 8.964], [0.752, 9.753, 1.43], [4.899, 5.024, 0.513], [3.434, 3.655, 4.917], [2.044, 10.007, 5.102], [3.008, 7.048, 7.973], [3.896, 6.241, 4.356], [7.472, 5.565, 2.734], [4.471, 9.921, 4.877], [5.037, 1.168, 8.658], [4.011, 2.643, 2.635], [9.76, 2.145, 3.955], [10.237, 2.554, 6.693], [4.786, 2.22, 0.476], [2.442, 8.463, 0.025], [4.863, 0.258, 2.413], [1.272, 8.695, 8.39], [1.598, 1.937, 5.224], [0.933, 0.512, 3.317], [9.335, 4.115, 10.485], [8.193, 5.573, 5.036], [8.252, 1.251, 5.768], [3.003, 6.456, 1.49], [9.164, 10.535, 0.2], [4.852, 8.452, 0.97], [7.577, 3.366, 3.784], [5.891, 4.713, 5.716], [1.419, 5.551, 6.991], [2.665, 0.838, 1.299], [6.725, 8.328, 7.751], [10.34, 8.339, 10.217], [5.199, 5.699, 8.15], [0.666, 3.739, 8.646], [0.775, 4.897, 1.754], [3.036, 9.159, 6.925], [2.954, 10.298, 8.985], [8.555, 7.745, 6.311], [7.286, 0.618, 3.672], [2.678, 3.795, 0.728], [9.836, 6.235, 3.142], [6.879, 3.72, 0.991], [0.492, 8.593, 3.745], [6.764, 2.819, 7.526], [7.245, 4.737, 9.073], [5.401, 4.449, 3.279], [9.475, 5.147, 7.128], [6.845, 9.449, 5.53], [3.46, 1.03, 6.627], [8.387, 1.993, 1.821], [4.84, 7.558, 6.308], [10.555, 6.784, 5.356], [0.267, 8.987, 6.215], [4.364, 3.262, 7.216], [6.233, 7.16, 9.846], [3.065, 4.703, 8.866], [9.262, 8.56, 2.054], [1.669, 2.814, 2.976], [10.111, 1.623, 9.123], [8.614, 6.842, 8.977], [6.231, 7.086, 4.391], [9.451, 6.383, 0.831], [7.091, 10.19, 1.459], [1.12, 0.522, 7.489], [6.592, 9.788, 9.642], [9.048, 9.75, 4.541], [1.648, 6.454, 3.592]], "Si": [[3.914, 6.729, 9.984], [8.212, 3.507, 5.91], [6.078, 9.201, 3.391], [2.075, 3.321, 6.882], [2.968, 4.677, 2.889], [4.58, 10.527, 0.089], [0.856, 10.42, 9.854], [7.386, 5.788, 0.479], [8.904, 3.357, 8.367], [5.157, 6.534, 2.4], [10.38, 7.215, 7.622], [5.127, 9.894, 7.093], [3.72, 5.387, 6.487], [5.251, 3.561, 9.279], [2.241, 7.543, 5.539], [8.097, 8.428, 0.025], [8.382, 7.66, 4.002], [10.478, 0.553, 5.555], [9.389, 0.165, 2.522], [7.172, 6.136, 7.111], [0.819, 7.436, 1.674], [6.173, 2.15, 2.388], [9.195, 4.141, 2.264], [3.146, 1.022, 3.839]], "Zr": [[2.974, 8.88, 2.837], [5.601, 1.904, 5.263], [2.678, 2.13, 9.302], [7.355, 1.704, 9.962], [1.024, 5.987, 9.816], [9.114, 9.823, 8.029], [0.304, 2.158, 0.973], [0.329, 4.34, 4.709]]}}, "structure_relaxed_by_dft": {"cubic_cell_side_angstrom": 10.538, "positions_angstrom": {"Ni": [[6.982, 7.667, 1.919], [7.004, 0.39, 7.395], [4.553, 8.662, 8.93], [0.714, 9.696, 1.462], [4.84, 4.961, 0.549], [3.46, 3.614, 4.897], [2.046, 10.01, 5.096], [2.964, 7.072, 7.963], [3.87, 6.167, 4.336], [7.458, 5.521, 2.756], [4.459, 9.965, 4.83], [5.081, 1.153, 8.594], [3.919, 2.634, 2.529], [9.766, 2.177, 3.942], [10.222, 2.559, 6.75], [4.849, 2.188, 0.439], [2.396, 8.432, 0.058], [4.819, 0.296, 2.399], [1.272, 8.716, 8.408], [1.548, 1.97, 5.194], [0.952, 0.526, 3.297], [9.288, 4.003, 0.032], [8.216, 5.559, 5.026], [8.245, 1.267, 5.688], [2.966, 6.446, 1.466], [9.137, 10.507, 0.248], [4.807, 8.447, 1.01], [7.579, 3.329, 3.811], [5.901, 4.699, 5.685], [1.415, 5.509, 7.065], [2.679, 0.684, 1.116], [6.61, 8.221, 7.624], [10.318, 8.295, 10.187], [5.229, 5.81, 8.056], [0.741, 3.675, 8.741], [0.753, 4.898, 1.744], [2.978, 9.236, 6.971], [2.964, 10.309, 9.063], [8.559, 7.731, 6.314], [7.21, 0.562, 3.589], [2.588, 3.809, 0.675], [9.804, 6.238, 3.137], [6.881, 3.686, 0.959], [0.48, 8.578, 3.759], [6.818, 2.806, 7.528], [7.258, 4.748, 9.062], [5.402, 4.393, 3.28], [9.484, 5.153, 7.113], [6.777, 9.373, 5.459], [3.439, 1.118, 6.542], [8.337, 1.96, 1.794], [4.662, 7.65, 6.156], [0.048, 6.784, 5.353], [0.281, 8.979, 6.219], [4.413, 3.299, 7.196], [6.222, 7.203, 9.821], [3.155, 4.725, 8.857], [9.217, 8.513, 2.083], [1.62, 2.87, 2.991], [10.082, 1.6, 9.152], [8.569, 6.892, 8.916], [6.196, 7.04, 4.39], [9.368, 6.344, 0.811], [6.973, 10.087, 1.364], [1.152, 0.534, 7.53], [6.639, 9.733, 9.492], [9.005, 9.72, 4.579], [1.661, 6.455, 3.572]], "Si": [[3.926, 6.725, 9.967], [8.243, 3.505, 5.91], [5.968, 9.137, 3.318], [2.101, 3.3, 6.872], [2.99, 4.67, 2.849], [4.709, 10.509, 0.06], [0.866, 10.406, 9.893], [7.253, 5.778, 0.516], [8.956, 3.426, 8.419], [5.124, 6.477, 2.389], [10.391, 7.209, 7.642], [5.081, 9.901, 7.042], [3.694, 5.381, 6.474], [5.291, 3.579, 9.243], [2.271, 7.559, 5.53], [8.092, 8.413, 0.045], [8.335, 7.641, 4.014], [10.455, 0.561, 5.561], [9.368, 0.156, 2.558], [7.228, 6.045, 7.059], [0.776, 7.403, 1.673], [6.114, 2.199, 2.42], [9.202, 4.097, 2.344], [3.127, 1.069, 3.846]], "Zr": [[2.941, 8.86, 2.856], [5.621, 1.906, 5.278], [2.75, 2.15, 9.285], [7.386, 1.686, 9.905], [1.047, 5.962, 9.819], [9.118, 9.792, 8.04], [0.325, 2.134, 1.033], [0.337, 4.356, 4.75]]}}, "run_times": ["tight r²SCAN relaxation in our DFT code, 6 runs (100 atoms): 28 to 56 s each on 16 vCPUs (AMD EPYC, Intel Xeon).", "r²SCAN relaxations in our DFT code at a strain of each sign, 28 runs (100 atoms): 42 to 178 s each on 16 vCPUs (AMD EPYC, Intel Xeon)."]}